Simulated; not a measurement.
{"formula": "La2MgIr2", "space_group": "P4/mbm", "property": "optical response and colour of a metal", "method": {"name": "r²SCAN", "program": "dft", "known_error": "In our tests on 21 metals, its reflectance near 633 nm missed the measured one by 4 percentage points in the median, but by 19 to 28 in copper, TiN and AuAl₂, and in an earlier test by 38 in VN."}, "notes": ["The spectrum is that of independent particles, without local fields or spin–orbit coupling. The free electrons' damping isn't calculated, but taken as 0.1 eV. The transitions between bands are smeared by 0.1 eV, and their lifetimes, which would smooth peaks and dips, are left out.", "A reflectance is a flat surface's at normal incidence, and the colour is that of its mirror reflection in daylight. They and ε are means over polarisations. The film is free-standing and has that mean ε, and the sunlight is AM1.5G. The sphere is far smaller than the wavelength, and a value for a range is a mean over photon energy.", "r²SCAN misplaces the f levels of La, so the transitions from or to them are unreliable.", "The lowest plasmon is taken as the first energy at which ε₁ rises through zero with an ε₂ under 2, or under 5 if that zero is sharp. The strongest peak of energy loss can lie far higher. Over 8 eV ε₁ often grazes zero, so the plasmon can be many eV wide, and another zero could have counted. Its energy hasn't been tested against measurement."], "caution": "The crystal's structure or ground state is in some doubt; see the notes after the results.", "values": {"unscreened_plasma_energy_of_free_electrons_eV": 2.15, "least_unscreened_plasma_energy_over_polarisations_eV": 1.44, "polarisation_of_plasmon_and_onset": "across c", "lowest_plasmon_eV": 11.5, "interband_onset_eV": null, "reflectance_percent": {"450 nm": 56, "550 nm": 57, "633 nm": 58, "650 nm": 59}, "permittivity_at_633_nm": {"ε1": 0.47, "ε2": 28}, "interband_ε2": {"0.5 eV": 69, "0.75 eV": 39, "1 eV": 31, "1.25 eV": 34, "1.5 eV": 32, "2 eV": 27, "3 eV": 16, "5 eV": 7.9}, "colour_CIELAB": {"L*": 80, "a*": 0, "b*": 0, "C*": 0}, "sunlight_absorbed_by_an_opaque_piece_percent": 42, "daylight_through_a_10_nm_film_percent": 17, "width_of_hyperbolic_range_eV": 0.0, "absorption_of_a_small_sphere_in_water_um2_per_um3": {"400 to 700 nm": 12, "700 to 1350 nm": 3.7}, "mean_interband_ε2_from_800_to_2500_nm": 39}, "structure": {"cell": {"a": 7.762, "c": 3.918}, "sites": [["La", "4g", 0.1603, 0.6603, 0], ["Mg", "2b", 0, 0, 0.5], ["Ir", "4h", 0.3525, 0.8525, 0.5]], "relaxed_in": "r²SCAN", "starting_structure": "a calculated one from the Open Quantum Materials Database"}, "ground_state": {"method": "r²SCAN", "program": "dft", "energy_above_hull_meV_per_atom": 98, "magnetic_order": "none"}, "notes_on_the_results": {"notes": ["The free electrons' plasma energy is 2.15 eV (2.4 across c and 1.4 along c). The plasmon is given for light polarised across c, where the crystal conducts best. That polarisation's ε₁ first rises through zero at 0.27 eV, but with an ε₂ of 86 that is too damped to count as a plasmon. The lowest zero that is sharp, or has little loss, is the plasmon at 11.50 eV.", "Up to 8 eV, the mean ε₂ of the transitions between bands has a local peak of 70 at 0.5 eV. For light polarised across c, the ε₂ of the transitions between bands is already over 1 at 0.3 eV, the lowest energy that is looked at, so no onset is given. A clear window, in which it stays under 1 just above the plasmon, is looked for only where the plasmon lies under 5 eV.", "At 633 nm, depending on the polarisation, it reflects 56% across c and 62% along c, a contrast of 6 points.", "The absorption of a small sphere of it in water has no strong, clear peak between 0.5 and 5 eV, but rises to 69 μm² per μm³ by 5 eV. The sphere's plasmon needs ε₁ near −3.5 and a small ε₂.", "From 1.97 eV to 2.09 eV, ε₁ is negative for one polarisation and positive for another, and that is the widest of several such stretches. But to count as hyperbolic it has to be larger in size than ε₂ in both, and no such range is 0.05 eV wide. Within that stretch it comes nearest at 2.00 eV, where ε is 0.81 + 24i across c and −0.30 + 33i along c.", "The remaining notes are on the crystal's structure and ground state.", "Another structure of this formula, one from Alexandria in space group C2/c, lies 69 meV per atom below the crystal.", "Spin–orbit coupling takes the ground state's density of states at the Fermi level from 0.16 to 0.22 per eV per atom."]}, "run_times": {"this_property": ["r²SCAN single point with independent-particle optics (10 atoms, 252 k-points, 63-point k-mesh for the optics, 203 bands, k·p interpolation between the k-points): 3.0 min on 4 vCPUs (Intel Xeon)."]}}